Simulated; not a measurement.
{"formula": "LiTl2CuTe2", "space_group": "Ibam", "property": "Bader charges", "method": {"name": "r²SCAN+rVV10, with Bader's analysis of the density", "program": "our DFT code", "known_error": "In our tests on over 100 crystals, our DFT code's and VASP's mean charges of an element differed by 0.01 e in the median, and by about 0.3 e at most, in perchlorates, where our DFT code's match a calculation with all the electrons."}, "notes": ["A Bader charge is not an oxidation state: in a salt it's usually smaller, and in an alloy it also counts how the atoms share the space.", "Our own script averages the atoms' charges, and gives any maximum of the density on a bond between two like atoms of a non-metal or metalloid to those atoms.", "The values leave out spin–orbit coupling.", "The remaining notes are on the crystal's structure and ground state.", "r²SCAN+rVV10 puts Cu's and Ag's filled d levels too high, so such a compound's gap is typically 0.6 to 1.1 eV too narrow, and can close.", "With spin–orbit coupling a gap in r²SCAN+rVV10 is usually too narrow, so it needn't be nearer the real one than the gap without."], "values": {"mean_charges_e": {"Li": 0.87, "Tl": 0.41, "Cu": 0.22, "Te": -0.96}, "mean_basin_volumes_Å3": {"Li": 3.9, "Tl": 32.3, "Cu": 15.2, "Te": 39.1}}, "structure": {"cell": {"a": 6.507, "b": 15.294, "c": 6.501}, "sites": [["Li", "4a", 0, 0, 0.25], ["Tl", "8j", 0.247, 0.3304, 0], ["Cu", "4b", 0.5, 0, 0.25], ["Te", "8j", 0.2365, 0.5973, 0]], "relaxed_in": "r²SCAN+rVV10", "starting_structure": "a calculated one from the Alexandria database"}, "ground_state": {"method": "r²SCAN+rVV10", "program": "our DFT code", "energy_above_hull_meV_per_atom": 50, "magnetic_order": "none"}, "run_times": {"this_property": ["Our DFT code, r²SCAN+rVV10 single point with Bader charges (12 atoms, 120 k-points): 77 s on 4 vCPUs (Intel Xeon)."]}}